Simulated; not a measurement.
{"formula": "Ti17O24N6", "space_group": "C2", "property": "refractive index and optical absorption", "method": {"name": "r²SCAN+U by independent particles, moved to HSE06's gap, without excitons, local fields, phonons or spin–orbit coupling", "program": "dft", "known_error": "We have no test on magnets, and in our tests on 54 other crystals with direct gaps over 1.2 eV, it missed the refractive index measured below the gap by 3% on average."}, "notes": ["In a magnet one shift for all transitions is crude, and those within an ion's own shell, which colour many such crystals, are missing.", "HSE06 can hold up moments and open a false gap in a compound that is really a metal, as many with one d electron or a mixed valence are.", "The onsets share the error of HSE06's gap. In our tests on seven magnetic oxides of Ti or V, HSE06's gap was 0.9 to 2.2 eV wider than the measured one.", "The remaining notes are on the crystal's structure and ground state.", "r²SCAN+U can choose the wrong magnetic order, or give one to a crystal that really has none.", "A U can give moments to a compound with one d electron that really has none, as it does the metal SrVO₃, and VO₂, whose ions really pair."], "caution": "Some of these results are doubtful; see the notes after them.", "structure": {"cell": {"a": 11.384, "b": 9.628, "c": 10.673, "beta": 110.83}, "sites": [["Ti", "2a", 0, 0, 0], ["Ti", "4c", 0.0588, 0.3331, 0.1768], ["Ti", "4c", 0.061, 0.5606, 0.6829], ["Ti", "4c", 0.1023, 0.8312, 0.8084], ["Ti", "4c", 0.1055, 0.0512, 0.3275], ["Ti", "4c", 0.1635, 0.3877, 0.4999], ["Ti", "4c", 0.1694, 0.4958, 0.0019], ["Ti", "4c", 0.2201, 0.052, 0.6736], ["Ti", "4c", 0.2251, 0.8314, 0.1761], ["O", "4c", 0.0511, 0.1448, 0.1317], ["O", "4c", 0.0434, 0.7372, 0.6406], ["O", "4c", 0.0634, 0.8836, 0.1901], ["O", "4c", 0.0666, 0.0167, 0.6994], ["O", "4c", 0.1013, 0.5003, 0.3104], ["O", "4c", 0.1077, 0.3745, 0.8194], ["O", "4c", 0.12, 0.2407, 0.3678], ["O", "4c", 0.1249, 0.6449, 0.8698], ["O", "4c", 0.2044, 0.6454, 0.134], ["O", "4c", 0.2098, 0.2411, 0.6315], ["O", "4c", 0.2269, 0.5018, 0.6877], ["O", "4c", 0.2311, 0.3799, 0.1895], ["N", "2a", 0, 0.4168, 0], ["N", "2b", 0, 0.4633, 0.5], ["N", "4c", 0.1601, 0.9207, 0.9992], ["N", "4c", 0.1834, 0.9732, 0.5005]], "relaxed_in": "r²SCAN+U (U = 1.4 eV on Ti)", "starting_structure": "a calculated one from the Materials Project"}, "values": {"refractive_index_at_long_wavelengths": 2.68, "electronic_permittivity": 7.16, "refractive_index_at_589_nm": 2.24, "refractive_index_at_589_nm_by_polarisation": {"at 13° from a": 2.05, "at 34° from c": 2.26, "along b": 2.38}, "birefringence_at_long_wavelengths": 0.274, "birefringence_at_589_nm": 0.335, "abbe_number": null, "onset_of_direct_absorption_at_1_per_μm_eV": 1.16, "onset_above_band_gap_eV": 0.05, "onset_of_direct_absorption_at_10_per_μm_eV": 1.18, "direct_absorption_at_589_nm_per_μm": 2.5, "efficiency_of_an_ideal_solar_cell_0.5_μm_thick_by_direct_absorption_percent": 29.6}, "ground_state": {"method": "r²SCAN+U", "program": "dft", "energy_above_hull_meV_per_atom": 29, "magnetic_order": "antiferromagnetic"}, "notes_on_the_results": {"notes": ["Every transition is moved up by 0.52 eV, which makes the least direct gap 1.16 eV, as in HSE06. The band gap in HSE06 is 1.11 eV, and without phonons nothing is absorbed between the two.", "The transition across r²SCAN+U's least direct gap is weak: its Kane energy 2|p|²/m is 0.03 eV, as a mean over polarisations. The first transition at that point whose mean Kane energy is 1 eV or more lies 2.92 eV higher. But absorption is strong just above that gap, so the transition across the least direct gap doesn't describe the edge.", "Up to 8 eV, the mean ε₂, smoothed, has peaks of 5.0 at 1.3 eV, 6.9 at 4.3 eV and 7.5 at 5.3 eV.", "Light of 589 nm lies above the direct gap, so the index there is the real part of a complex one, which we haven't tested and which can change fast with the wavelength. The mean index rises by 0.3524 from 656 to 486 nm, for an Abbe number of 3.5, which doesn't count, since the crystal absorbs at or near those wavelengths.", "Sunlight (AM1.5G) offers 44.0 mA/cm² above the band gap of 1.11 eV, of which a film 500 nm thick on a mirror, with no reflection at its front, absorbs 39.4. With only the radiative loss of a perfect absorber with that gap, a film's efficiency would be 29.6%."]}, "run_times": {"this_property": ["HSE06 single point with band energies (94 atoms, 6 k-points, bands at 2 k-points, spin-polarised): 4.7 min on 32 vCPUs (AMD EPYC).", "r²SCAN+U single point with independent-particle optics (94 atoms, 36 k-points, 418 empty bands, spin-polarised): 3.3 h on 32 vCPUs (AMD EPYC).", "r²SCAN+U single point with independent-particle optics (94 atoms, 36 k-points, 1 k-point for the optics, 285 empty bands, spin-polarised): 13 min on 16 vCPUs (AMD EPYC).", "Together these used 111 vCPU-hours."]}}